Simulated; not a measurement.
{"formula": "InSnF6", "space_group": "Fm-3m", "property": "relaxed structure and formation energy", "method": {"name": "r²SCAN", "program": "dft", "known_error": "On oxides and halides in our tests, it missed measured formation enthalpies by 0.07 eV per atom and volumes by 1% on average. Its competing phases and elements may have used any of our builds. Put on one zero, their energies agreed within 0.13 meV per atom in nine of ten, but about one magnetic run in fifty ended in another state."}, "notes": ["A learned potential took the relaxation's first steps, and DFT finished it. No distortion of lower symmetry was looked for, except any that an order of spins or orbitals brings, so the crystal may be unstable against one.", "The values with spin–orbit coupling rest on a further run, with no atom moved. All the others leave it out.", "The hull is built from a list of measured and predicted phases of these elements, in the same method. Most of those were relaxed by a learned potential and then loosely by DFT, which in a few left the potential's cell as it was.", "The states at the Fermi level are averaged over about 0.1 eV.", "Our list of phases has no other structure of this formula, so none was compared."], "caution": "Some of these results are doubtful; see the notes after them.", "values": {"formation_energy_eV_per_atom": -2.583, "energy_above_hull_meV_per_atom": 123, "cohesive_energy_eV_per_atom": 3.95, "band_gap_eV": 0.0, "states_at_fermi_level_per_eV_per_atom": 0.17, "unenhanced_sommerfeld_coefficient_mJ_per_K2_per_mol_of_atoms": 0.39, "density_g_per_cm3": 3.9, "volume_Å3_per_atom": 18.48, "magnetic_order": "none", "formation_energy_with_spin_orbit_eV_per_atom": -2.578, "band_gap_with_spin_orbit_eV": 0.0, "states_at_fermi_level_with_spin_orbit_per_eV_per_atom": 0.17, "dimensions_of_bonding": 3, "is_polar": false, "nearest_neighbours_Å": {"Sn–F": 2.09, "In–F": 2.11}, "neighbours": {"In": "6 F at 2.11 Å [InF₆ octahedron]", "Sn": "6 F at 2.09 Å [SnF₆ octahedron]", "F": "1 Sn at 2.09 Å and 1 In at 2.11 Å (Sn–F–In 180°)"}, "lowest_mixture_of_other_formulas": [{"formula": "InF3", "space_group": "R-3c", "share_of_atoms": 0.375, "formation_energy_eV_per_atom": -2.804, "structure_is_from": "the Materials Project"}, {"formula": "Sn3F8", "space_group": "P2_1/c", "share_of_atoms": 0.344, "formation_energy_eV_per_atom": -2.574, "structure_is_from": "the Materials Project"}, {"formula": "InSnF7", "space_group": "P2_1/c", "share_of_atoms": 0.281, "formation_energy_eV_per_atom": -2.737, "structure_is_by_analogy": true}], "energy_above_that_mixture_meV_per_atom": 123}, "structure": {"cell": {"a": 8.394}, "sites": [["In", "4a", 0, 0, 0], ["Sn", "4b", 0.5, 0.5, 0.5], ["F", "24e", 0.2512, 0, 0]], "relaxed_in": "r²SCAN", "before_relaxation": {"source": "a calculated one from the Alexandria database", "space_group": "Fm-3m", "cell": {"a": 8.507}, "sites": [["In", "4a", 0, 0, 0], ["Sn", "4b", 0.5, 0.5, 0.5], ["F", "24e", 0.251, 0, 0]]}}, "notes_on_the_results": {"notes": ["Through its 6 F, In shares corners with 6 Sn. Through its 6 F, Sn shares corners with 6 In.", "The formation energy is relative to tetragonal In, grey Sn and F₂ molecules.", "No moments survive from a start with parallel spins.", "In our runs, under 1% of the halogen-rich crystals that began from a measured structure were metals without moments. So the real crystal may distort, split its valences or take moments, and have a gap, though HSE06 seldom opened one in such a metal's own structure."]}, "run_times": {"relaxation_and_ground_state": ["The learned potential PET-MAD, first guess at the structure, which DFT may not use (8 atoms): 14 s on 4 vCPUs (AMD EPYC).", "r²SCAN single point, 4 runs (8 atoms): from 5 s (5×5×5 k-mesh, spin-polarised, light settings) to 8 s (9×9×9 k-mesh) on 4 vCPUs (AMD EPYC), summing to 25 s.", "r²SCAN relaxation (8 atoms, 7×7×7 k-mesh, 4 steps): 8 s on 4 vCPUs (AMD EPYC).", "r²SCAN single point with band energies (8 atoms, 7×7×7 k-mesh, bands at 68 k-points): 9 s on 4 vCPUs (AMD EPYC).", "r²SCAN single point with density of states (8 atoms, 5×5×5 k-mesh, 10×10×10 k-mesh for the density of states): 8 s on 4 vCPUs (AMD EPYC).", "r²SCAN+SOC single point with density of states (8 atoms, 5×5×5 k-mesh, 10×10×10 k-mesh for the density of states): 9 s on 16 vCPUs (AMD EPYC).", "Together these used 6.7 vCPU-minutes."]}}